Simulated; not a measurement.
{"formula": "Pd6Ag2Au", "space_group": "Fmmm", "property": "Bader charges", "method": {"name": "r²SCAN, with Bader's analysis of the density", "program": "our DFT code", "known_error": "In our tests on over 100 crystals, our DFT code's and VASP's mean charges of an element differed by 0.01 e in the median, and by about 0.3 e at most, in perchlorates, where our DFT code's match a calculation with all the electrons."}, "notes": ["A Bader charge is not an oxidation state: in a salt it's usually smaller, and in an alloy it also counts how the atoms share the space.", "Our own script averages the atoms' charges, and gives any maximum of the density on a bond between two like atoms of a non-metal or metalloid to those atoms.", "Electrons between the atoms, as in an electride, count as an atom's unless the density has a maximum there.", "The values leave out spin–orbit coupling."], "values": {"mean_charges_e": {"Pd": -0.03, "Ag": 0.18, "Au": -0.19}, "mean_basin_volumes_Å3": {"Pd": 15.5, "Ag": 15.1, "Au": 17.8}}, "structure": {"cell": {"a": 3.948, "b": 11.844, "c": 12.063}, "sites": [["Pd", "8i", 0, 0, 0.3309], ["Pd", "16m", 0, 0.1668, 0.1694], ["Ag", "8h", 0, 0.3326, 0], ["Au", "4a", 0, 0, 0]], "relaxed_in": "r²SCAN", "starting_structure": "a calculated one from the Alexandria database"}, "ground_state": {"method": "r²SCAN", "program": "our DFT code", "energy_above_hull_meV_per_atom": 12, "magnetic_order": "none"}, "run_times": {"this_property": ["Our DFT code, r²SCAN single point with Bader charges (9 atoms, 648 k-points): 38 s on 4 vCPUs (AMD EPYC)."]}}